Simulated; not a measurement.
{"formula": "EuNi2P4", "space_group": "Fddd", "property": "electric field gradients and quadrupole couplings", "method": {"name": "r²SCAN", "program": "our DFT code", "known_error": "In our tests on 74 crystals, none a known magnet or with a U, 83 quadrupole couplings lay typically 10% from the measured ones, but small ones can be far off, and in four salts with nearly degenerate d orbitals Fe's Mössbauer splittings were mostly 1.6 to 3 times too large."}, "notes": ["The gradients are for atoms at rest. Vzz is the tensor's principal value of largest size. A coupling is the size of eQVzz/h, for the isotope's tabulated quadrupole moment Q (Stone, IAEA, INDC(NDS)-0833, 2021).", "Spin–orbit coupling is left out, which can move the gradients at and beside Eu. In our tests it moved some heavy elements' by next to nothing, and Bi's in Bi₂Se₃ by over half.", "The gradient at Ni is less sure than the known error says. In our repeats of gradients over 0.3 × 10²¹ V/m² that passed our other checks, our DFT code's and VASP's sizes differed by over a quarter at 17 of 48 sites of Ni and 12 of 44 of Ir, against 4% of all others.", "We haven't compared a gradient at Eu with measurement, so the known error doesn't cover it.", "The gradients are those of the magnetic state, whose order, uneven filling of the orbitals or slight distortion can give a site a gradient or an asymmetry that the structure's symmetry forbids. Where it makes a site's atoms differ, the largest is given. An NQR line leaves out the hyperfine field of that order, which would split it.", "The remaining notes are on the crystal's structure and ground state.", "r²SCAN puts Eu's filled 4f levels too high, which narrows the gap of a compound of divalent Eu or closes it, and its volume can be 5% too small.", "r²SCAN can choose the wrong magnetic order in a metal."], "caution": "Some of these results are doubtful; see the notes after them.", "values": {"sites": {"Eu": {"Vzz_1e21_V_per_m2": 6.53, "asymmetry": 0.77, "Vzz_axis": "along c", "isotope": "151Eu", "quadrupole_coupling_size_MHz": 143, "highest_NQR_line_MHz": 39.2}, "Ni": {"Vzz_1e21_V_per_m2": -1.89, "asymmetry": 0.43, "isotope": "61Ni", "quadrupole_coupling_size_MHz": 7.4, "highest_NQR_line_MHz": 3.81}, "P": {"Vzz_1e21_V_per_m2": 7.08, "asymmetry": 0.88}}}, "structure": {"origin_choice": 2, "cell": {"a": 5.163, "b": 9.336, "c": 18.961}, "sites": [["Eu", "8a", 0.125, 0.125, 0.125], ["Ni", "16g", 0.125, 0.125, 0.5042], ["P", "32h", 0.064, 0.317, 0.569]], "relaxed_in": "r²SCAN", "starting_structure": "a calculated one from the Open Quantum Materials Database"}, "ground_state": {"method": "r²SCAN", "program": "our DFT code", "energy_above_hull_meV_per_atom": 0, "magnetic_order": "antiferromagnetic", "kind_of_order_is_decided_in_this_method": false}, "notes_on_the_results": {"notes": ["At Ni and P, a coarser mesh of k-points may change the gradient by up to a quarter, or by 0.04 × 10²¹ V/m² where it is small.", "Where the asymmetry is near 1, Vzz's sign and axis say little.", "The remaining notes are on the crystal's structure and ground state.", "The magnetic order is undecided, since the lowest states are too close to rank with confidence."]}, "run_times": {"this_property": ["Our DFT code, r²SCAN single point with electric field gradients, 2 runs (28 atoms, spin-polarised): 2.0 min (240 k-points) and 2.0 min (128 k-points) on 16 vCPUs (AMD EPYC)."]}}